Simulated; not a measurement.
{"formula": "TaW5", "space_group": "Cmmm", "property": "relaxed structure and formation energy", "method": {"name": "r²SCAN", "program": "dft", "known_error": "On alloys and other crystals with few anions or none in our tests, it missed measured formation enthalpies by 0.05 eV per atom and volumes by 1.5% on average. Its competing phases and elements may have used any of our builds. Put on one zero, their energies agreed within 0.13 meV per atom in nine of ten, but about one magnetic run in fifty ended in another state."}, "notes": ["A learned potential took the relaxation's first steps, and DFT finished it. No distortion of lower symmetry was looked for, except any that an order of spins or orbitals brings, so the crystal may be unstable against one.", "The values with spin–orbit coupling rest on a further run, with no atom moved. All the others leave it out.", "The hull is built from a list of measured and predicted phases of these elements, in the same method. Most of those were relaxed by a learned potential and then loosely by DFT, which in a few left the potential's cell as it was.", "In our tests the cohesive energies of 22 transition metals missed by 0.4 eV per atom on average, and a compound carries its elements' errors in proportion.", "The states at the Fermi level are averaged over about 0.1 eV.", "A label such as W1 counts that element's sites, in the structure's order.", "The formation energy is relative to bcc Ta and bcc W.", "Our list of phases has no other structure of this formula, so none was compared."], "structure": {"cell": {"a": 4.506, "b": 9.568, "c": 4.505}, "sites": [["Ta", "2a", 0, 0, 0], ["W", "2c", 0.5, 0, 0.5], ["W", "4i", 0, 0.3313, 0], ["W", "4j", 0, 0.168, 0.5]], "relaxed_in": "r²SCAN", "before_relaxation": {"source": "a calculated one from the Alexandria database", "space_group": "Cmmm", "cell": {"a": 4.532, "b": 9.605, "c": 4.526}, "sites": [["Ta", "2a", 0, 0, 0], ["W", "2c", 0.5, 0, 0.5], ["W", "4i", 0, 0.3315, 0], ["W", "4j", 0, 0.1679, 0.5]]}}, "values": {"formation_energy_eV_per_atom": -0.075, "energy_above_hull_meV_per_atom": 0, "cohesive_energy_eV_per_atom": 8.04, "band_gap_eV": 0.0, "states_at_fermi_level_per_eV_per_atom": 0.34, "unenhanced_sommerfeld_coefficient_mJ_per_K2_per_mol_of_atoms": 0.81, "density_g_per_cm3": 18.81, "volume_Å3_per_atom": 16.18, "magnetic_order": "none", "formation_energy_with_spin_orbit_eV_per_atom": -0.076, "band_gap_with_spin_orbit_eV": 0.0, "states_at_fermi_level_with_spin_orbit_per_eV_per_atom": 0.33, "dimensions_of_bonding": 3, "is_polar": false, "nearest_neighbours_Å": {"W–W": 2.74, "Ta–W": 2.77}, "neighbours": {"Ta": "14 W (8 at 2.77, 2 at 3.17 and 4 at 3.19 Å)", "W1": "10 W (8 at 2.77 and 2 at 3.18 Å) and 4 Ta at 3.19 Å", "W2": "11 W (6 at 2.74 to 2.77 and 5 at 3.19 to 3.23 Å) and 3 Ta (2 at 2.77 and 1 at 3.17 Å)", "W3": "12 W (6 at 2.74 to 2.77 and 6 at 3.18 to 3.21 Å) and 2 Ta at 2.77 Å"}, "lowest_mixture_of_other_formulas": [{"formula": "TaW4", "space_group": "I4/m", "share_of_atoms": 0.625, "formation_energy_eV_per_atom": -0.081, "structure_is_from": "Alexandria"}, {"formula": "TaW8", "space_group": "I4/mmm", "share_of_atoms": 0.375, "formation_energy_eV_per_atom": -0.05, "structure_is_from": "Alexandria"}], "energy_above_that_mixture_meV_per_atom": -6}, "notes_on_the_results": {"notes": ["The relaxed crystal is itself among the listed phases, one from Alexandria.", "No lower state came from starting with parallel spins."]}, "run_times": {"relaxation_and_ground_state": ["The learned potential PET-MAD, first guess at the structure, which DFT may not use (6 atoms): 12 s on 4 vCPUs (AMD EPYC).", "r²SCAN single point, 5 runs (6 atoms): from 7 s (96 k-points, spin-polarised) to 28 s (320 k-points, spin-polarised, light settings) on 4 vCPUs, summing to 71 s.", "r²SCAN relaxation, 2 runs (6 atoms): 14 s (972 k-points, 4 steps) and 20 s (420 k-points, 5 steps) on 4 vCPUs.", "r²SCAN single point with band energies (6 atoms, 432 k-points, bands at 370 k-points): 26 s on 4 vCPUs (Intel Xeon 6975P-C).", "r²SCAN single point with density of states (6 atoms, 256 k-points, 2,048-point k-mesh for the density of states): 10 s on 4 vCPUs (Intel Xeon 6975P-C).", "r²SCAN+SOC single point with density of states (6 atoms, 256 k-points, 2,048-point k-mesh for the density of states): 37 s on 4 vCPUs (Intel Xeon 6975P-C).", "Together these used 13 vCPU-minutes."]}}